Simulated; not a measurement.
{"formula": "HfTiCo2Sb2", "space_group": "Pm", "property": "refractive index and optical absorption", "method": {"name": "r²SCAN by independent particles, moved to HSE06's gap, without excitons, local fields, phonons or spin–orbit coupling", "program": "dft", "known_error": "In our tests on 54 crystals with direct gaps over 1.2 eV, it missed the refractive index measured below the gap by 3% on average, while Abbe numbers were about a quarter too high, and absorption near the edge was often only half the measured."}, "notes": ["If p, d or f levels of Sb form a band edge, spin–orbit coupling mixes them, which can brighten a weak or forbidden transition, though not one that parity forbids.", "The onsets share the error of HSE06's gap. In our tests on eight compounds of Cr, Fe, Co or Ni without moments, HSE06's gap was always wider than the measured one, by 0.5 to 2.3 eV, about as much as it lay above plain r²SCAN's.", "The remaining notes are on the crystal's structure and ground state.", "r²SCAN puts the magnetic metals Cr, Fe and Co too low in energy beside many of their compounds, so one that has been made can seem unstable, most of all where that element is among its competing phases.", "The gap in r²SCAN is typically 20 to 30% too narrow, by our tests."], "values": {"refractive_index_at_long_wavelengths": 4.12, "electronic_permittivity": 16.9, "refractive_index_at_589_nm": 6.31, "refractive_index_at_589_nm_by_polarisation": {"nearly perpendicular to the ab plane": 6.23, "at 5° from a": 6.35, "along b": 6.35}, "birefringence_at_long_wavelengths": 0.011, "birefringence_at_589_nm": 0.125, "abbe_number": null, "onset_of_direct_absorption_at_1_per_μm_eV": 1.99, "onset_above_band_gap_eV": 0.57, "onset_of_direct_absorption_at_10_per_μm_eV": 2.15, "direct_absorption_at_589_nm_per_μm": 4.0, "efficiency_of_an_ideal_solar_cell_0.5_μm_thick_by_direct_absorption_percent": 17.4}, "structure": {"cell": {"a": 8.407, "b": 4.205, "c": 12.608, "beta": 109.46}, "sites": [["Hf", "1a", 0, 0, 0], ["Hf", "1a", 0.2498, 0, 0.4984], ["Hf", "1a", 0.502, 0, 0.0013], ["Hf", "1b", 0.1242, 0.5, 0.7482], ["Ti", "1a", 0.7509, 0, 0.5003], ["Ti", "1b", 0.376, 0.5, 0.2514], ["Ti", "1b", 0.6269, 0.5, 0.7504], ["Ti", "1b", 0.8761, 0.5, 0.2501], ["Co", "1a", 0.0563, 0, 0.6211], ["Co", "1a", 0.3161, 0, 0.1292], ["Co", "1a", 0.5669, 0, 0.625], ["Co", "1a", 0.8148, 0, 0.1298], ["Co", "1b", 0.1873, 0.5, 0.3711], ["Co", "1b", 0.4418, 0.5, 0.873], ["Co", "1b", 0.687, 0.5, 0.3752], ["Co", "1b", 0.9326, 0.5, 0.8732], ["Sb", "1a", 0.1258, 0, 0.2498], ["Sb", "1a", 0.3797, 0, 0.7485], ["Sb", "1a", 0.6273, 0, 0.254], ["Sb", "1a", 0.8704, 0, 0.7476], ["Sb", "1b", 0.2521, 0.5, 0.0025], ["Sb", "1b", 0.505, 0.5, 0.5001], ["Sb", "1b", 0.7515, 0.5, 0.0019], ["Sb", "1b", 0.9942, 0.5, 0.4957]], "relaxed_in": "r²SCAN", "starting_structure": "a calculated one from the Open Quantum Materials Database"}, "ground_state": {"method": "r²SCAN", "program": "dft", "energy_above_hull_meV_per_atom": 9, "magnetic_order": "none"}, "notes_on_the_results": {"notes": ["Every transition is moved up by 0.18 eV, which makes the least direct gap 1.43 eV, as in HSE06. That is also its band gap, to within 0.02 eV.", "The transition across r²SCAN's least direct gap, at Γ, is forbidden or nearly so: its Kane energy 2|p|²/m is under 0.01 eV. The first transition at that point whose mean Kane energy is 1 eV or more lies 0.92 eV higher.", "Direct absorption that is under 1 per μm, but can still matter in a thick piece, begins at the least direct gap of 1.43 eV.", "The polarisations' onsets lie close together: their spread, from where one reaches 1 per μm to where all do, is 0.04 eV.", "Up to 8 eV, the mean ε₂, smoothed by 0.1 eV, has a peak of 34 at 2.4 eV.", "Light of 589 nm lies above the direct gap, so the index there is the real part of a complex one, which we haven't tested and which can change fast with the wavelength. The mean index doesn't rise from 656 nm to 486, where it is 5.30 and 4.86, so it has no Abbe number.", "Sunlight (AM1.5G) offers 31.9 mA/cm² above the band gap of 1.42 eV, of which a film 500 nm thick on a mirror, with no reflection at its front, absorbs 17.0. With only the radiative loss of a perfect absorber with that gap, a film's efficiency would be 17.4%."]}, "run_times": {"this_property": ["HSE06 single point with band energies (24 atoms, 50 k-points, bands at 8 k-points): 91 s on 32 vCPUs (AMD EPYC).", "r²SCAN single point with independent-particle optics (24 atoms, 48 k-points, 24-point k-mesh for the optics, 368 bands, k·p interpolation between the k-points): 7.2 min on 4 vCPUs (AMD EPYC).", "r²SCAN single point with independent-particle optics (24 atoms, 48 k-points, 1 k-point for the optics, 113 empty bands): 4.9 min on 4 vCPUs (AMD EPYC).", "Together these used 97 vCPU-minutes."]}}